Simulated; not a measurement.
{"material": "P-62m TaN(10-11) on P2₁/c Pd₇Se₂(10-1)", "family": "joints between two conductors", "design": {"substrate": "Pd7Se2", "film": "TaN", "fit": 1}, "method": "One abrupt interface between two stoichiometric slabs in vacuum, at 0 K, with the film strained to the substrate. Indices are on the axes of each space group's standard setting. Each crystal was relaxed beforehand in r²SCAN+rVV10 in VASP. The learned potential PET-MAD ranked its faces and endings, and with D3 chose the arrangement, and but for magnetic metals and some other magnets set the film's thinning and inner displacements and each slab's far face, which DFT holds as they are. r²SCAN+rVV10 in our DFT code (PAW, 480 eV, dipole correction) relaxed up to 6 Å on each side of the interface, and the same atoms of each slab alone, for up to three pairs of endings. The values are those of the pair with the highest work of separation less the cost of its two cuts, which is the potential's less what the bare slabs gain in DFT.", "check_against_measurements": {"summary": "The works were compared with published values for 30 pairs. The 6 pairs of solid elements, whose values rest on estimated surface energies, were 0.27 J/m² off (root mean square), but the 24 of a metal on a carbide, nitride or boride, mostly measured as liquid drops and then raised by 28% (the median by which the solid metals' calculated surface energies exceed their liquids' measured surface tensions), were 1.3 J/m² too high on average, and their differences hardly beat predicting none (1.15 against 1.26 J/m²). The work functions of 41 faces, nearly all of elements, were 0.31 eV off, and 0.11 eV too low on average. Works between other compounds, and the distance, are unchecked. About a fifth of the library was added after this comparison: most of its magnets, ordered alloys and semimetals, every crystal of over 24 atoms, and those with Pr, Nd or a noble gas.", "properties": {"work of separation": {"bar": "missed, with an error in a change of 1.18 J/m², against a bar of 0.45 and 1.44 for predicting no change", "least_change_taken_as_resolved": "1.45 J/m²"}, "contact potential": {"bar": "missed, with an error in a change of 0.41 eV, against a bar of 0.30 and 0.82 for predicting no change", "least_change_taken_as_resolved": "0.45 eV"}}}, "warnings": ["Nothing tests how far the two crystals would react in time, or whether this interface could be grown. Other faces, endings or oxygen contents can give very different values."], "caution": "Some of these results are doubtful; see the notes after them.", "substrate": {"formula": "Pd7Se2", "space_group": "P2_1/c", "lattice_lengths_A": [5.568, 5.364, 9.458], "face": "(10-1)", "cells_in_the_ending": 1, "outer_planes_before_relaxing": "Pd, Se at 0.5 Å, Pd₃ at 1.0 Å, Pd₃ at 1.4 Å", "on_the_relaxed_bare_face": "each element's outermost atom lies at a depth of 0.0 Å for Pd and 0.1 Å for Se", "bare_work_function_eV": 5.03}, "film": {"formula": "TaN", "space_group": "P-62m", "lattice_lengths_A": [5.193, 5.193, 2.905], "face": "(10-11)", "cells_in_the_ending": 1, "outer_planes_before_relaxing": "N, Ta at 0.6 Å, TaN at 1.0 Å, Ta at 1.4 Å", "on_the_relaxed_bare_face": "each element's outermost atom lies at a depth of 0.0 Å for N and 0.5 Å for Ta", "note": "The lattice lengths are the unstrained crystal's, and the bare levels the strained film's.", "bare_work_function_eV": 4.05}, "fit": "2 cells of TaN(10-11) on 1 of Pd₇Se₂(10-1), with [1-210] along [010], in 57.2 Å² and 105 atoms; the film is strained by +3.3% and −0.4% in the plane and −0.6% along its normal", "values": {"work_of_separation_J_per_m2": 3.0, "shortest_distance_across_A": 2.07, "contact_potential_eV": -0.98}, "standard_errors": {}, "definitions": {"work_of_separation_J_per_m2": "The energy to part the interface into two relaxed slabs, with the film still strained.", "shortest_distance_across_A": "The shortest distance between an atom of the substrate and one of the film.", "contact_potential_eV": "The film's work function less the substrate's, on the bare faces that join."}, "search": ["the learned potential PET-MAD, with D3's dispersion, relaxed 96 placings of 3 pairs of endings, and has a work of separation of 2.97 J/m² for this one", "Pd₇Se₂ ends, before relaxing and in one cell of its face, in Pd, Se at 0.5 Å, Pd₃ at 1.0 Å, Pd₃ at 1.4 Å", "TaN ends, before relaxing and in one cell of its face, in N, Ta at 0.6 Å, TaN at 1.0 Å, Ta at 1.4 Å"], "other_endings": ["in the same DFT with Pd₇Se₂ ending in Se, Pd₃ at 0.5 Å, Pd₃ at 0.9 Å, Se at 1.4 Å, which ranks 0.17 J/m² behind: contact potential −1.01 eV and work of separation 2.83 J/m², with a bare work function of 5.06 eV for Pd₇Se₂ and N–Pd nearest across (its joined cell's furthest atom, of Se, moved 1.45 Å; less sure, for a rearranged joined cell)", "in the same DFT with Pd₇Se₂ ending in Se, Pd at 0.5 Å, Se at 1.0 Å, Pd₃ at 1.5 Å, which ranks 0.56 J/m² behind: contact potential −0.99 eV and work of separation 2.52 J/m², with a bare work function of 5.04 eV for Pd₇Se₂ and N–Pd nearest across (its joined cell's furthest atom, of Se, moved 1.19 Å)"], "bonding": "shortest distance across 2.07 Å (N–Pd, the film's atom first); contacts within 1.17 times their covalent radii and 0.7 Å of both atoms' shortest: N–Pd 3.5 per nm² at 2.07–2.12 Å, Ta–Se 1.7 per nm² at 2.60 Å, Ta–Pd 21.0 per nm² at 2.60–3.30 Å", "structure": {"cell_A": [[5.364, 0.0, 0.0], [0.0, 10.662, 0.0], [0.0, 0.0, 38.4]], "symbols": "Se Pd Pd Pd Pd Pd Pd Se Pd Se Pd Pd Pd Pd Pd Pd Se Pd Se Pd Pd Pd Pd Pd Pd Se Pd Se Pd Pd Pd Pd Pd Pd Se Pd Se Pd Pd Pd Pd Pd Pd Se Pd N Ta Ta N Ta N N Ta Ta N Ta N N Ta Ta N Ta N N Ta Ta N Ta N N Ta Ta N Ta N N Ta Ta N Ta N N Ta Ta N Ta N N Ta Ta N Ta N N Ta Ta N Ta N N Ta Ta N Ta N", "substrate_atoms": 45, "positions_from_the_learned_potential_A": [[3.91, 5.78, 7.3], [4.92, 3.08, 7.87], [4.55, 0.15, 7.88], [2.04, 7.18, 8.06], [4.73, 8.04, 8.26], [2.29, 4.17, 8.16], [2.0, 1.36, 8.45], [1.34, 9.57, 8.11], [0.09, 5.48, 9.15], [4.12, 1.71, 9.68], [2.95, 9.52, 9.99], [3.31, 6.74, 10.38], [0.85, 2.97, 10.36], [3.54, 3.95, 10.61], [0.33, 10.63, 10.49], [0.64, 7.83, 10.83], [1.47, 5.25, 11.16], [2.66, 1.37, 11.62], [3.95, 8.42, 12.08], [4.83, 5.65, 12.53], [4.93, 2.8, 12.73], [1.84, 9.56, 12.73], [4.52, 10.62, 13.03], [2.25, 6.71, 13.03], [2.15, 3.86, 13.22], [1.18, 1.17, 13.51], [5.34, 8.01, 14.06], [4.18, 4.41, 14.56], [3.16, 1.68, 14.76], [3.28, 9.34, 15.22], [0.84, 5.59, 15.26], [3.47, 6.55, 15.63], [0.39, 2.6, 15.45], [0.8, 10.46, 15.73], [1.38, 7.97, 16.06], [2.72, 3.9, 16.39], [4.01, 0.55, 16.72], [4.78, 7.8, 17.77], [3.78, 5.12, 18.54], [1.96, 1.67, 17.73], [4.68, 2.53, 18.06], [2.72, 9.6, 18.02], [2.03, 7.01, 18.3], [0.81, 4.58, 17.82], [0.15, 10.53, 18.61], [2.27, 9.44, 31.1], [3.23, 0.41, 30.5], [0.64, 2.66, 30.23], [2.65, 2.47, 30.34], [0.58, 9.79, 29.88], [4.94, 1.11, 29.37], [2.22, 0.25, 28.74], [3.28, 2.08, 28.23], [3.32, 9.43, 27.85], [0.01, 9.46, 27.85], [0.59, 0.84, 27.45], [4.9, 2.67, 26.9], [2.22, 1.83, 26.35], [0.59, 9.0, 25.81], [3.3, 0.39, 25.42], [0.01, 0.38, 25.41], [0.6, 2.43, 25.01], [2.22, 9.6, 24.49], [2.24, 3.41, 23.93], [0.6, 10.58, 23.38], [3.31, 1.96, 23.0], [0.0, 1.96, 22.98], [3.29, 9.36, 22.62], [2.22, 0.52, 22.06], [4.93, 10.32, 21.51], [0.6, 1.58, 20.93], [3.39, 3.5, 20.53], [2.69, 8.92, 20.65], [3.29, 0.32, 20.2], [2.27, 2.03, 19.79], [4.95, 4.11, 31.1], [0.54, 5.74, 30.5], [3.32, 7.99, 30.23], [5.33, 7.8, 30.34], [3.26, 4.46, 29.88], [2.26, 6.44, 29.37], [4.9, 5.58, 28.74], [0.6, 7.41, 28.23], [0.63, 4.1, 27.85], [2.69, 4.13, 27.85], [3.27, 6.17, 27.45], [2.22, 8.0, 26.9], [4.9, 7.16, 26.35], [3.28, 3.67, 25.81], [0.62, 5.72, 25.42], [2.69, 5.72, 25.41], [3.28, 7.75, 25.01], [4.9, 4.27, 24.49], [4.92, 8.74, 23.93], [3.28, 5.25, 23.36], [0.62, 7.28, 23.0], [2.68, 7.29, 22.98], [0.61, 4.03, 22.62], [4.9, 5.85, 22.05], [2.26, 4.98, 21.46], [3.28, 6.93, 20.92], [0.68, 8.85, 20.52], [0.03, 3.56, 20.68], [0.63, 5.62, 20.2], [4.95, 7.37, 19.8]], "relaxed_positions_A": [[3.91, 5.78, 7.3], [4.92, 3.08, 7.87], [4.55, 0.15, 7.88], [2.04, 7.18, 8.06], [4.73, 8.04, 8.26], [2.29, 4.17, 8.16], [2.0, 1.36, 8.45], [1.34, 9.57, 8.11], [0.09, 5.48, 9.15], [4.12, 1.71, 9.68], [2.95, 9.52, 9.99], [3.31, 6.74, 10.38], [0.85, 2.97, 10.36], [3.54, 3.95, 10.61], [0.33, 10.63, 10.49], [0.64, 7.83, 10.83], [1.47, 5.25, 11.16], [2.66, 1.37, 11.62], [3.95, 8.42, 12.08], [4.83, 5.65, 12.53], [4.93, 2.8, 12.73], [1.84, 9.56, 12.73], [4.52, 10.62, 13.03], [2.25, 6.71, 13.03], [2.15, 3.86, 13.22], [1.18, 1.17, 13.51], [5.35, 8.04, 14.05], [4.19, 4.38, 14.58], [3.14, 1.64, 14.84], [3.28, 9.36, 15.19], [0.81, 5.63, 15.29], [3.48, 6.59, 15.59], [0.37, 2.6, 15.47], [0.78, 10.47, 15.7], [1.4, 7.96, 16.05], [2.68, 3.97, 16.39], [4.02, 0.5, 16.79], [4.8, 7.75, 17.82], [3.73, 5.1, 18.56], [1.97, 1.71, 17.72], [4.65, 2.52, 18.07], [2.73, 9.54, 18.01], [2.0, 6.99, 18.32], [0.78, 4.51, 17.85], [0.2, 10.54, 18.66], [2.27, 9.43, 31.11], [3.23, 0.4, 30.51], [0.64, 2.64, 30.24], [2.65, 2.45, 30.35], [0.58, 9.78, 29.89], [4.95, 1.1, 29.37], [2.23, 0.24, 28.75], [3.29, 2.07, 28.24], [3.32, 9.42, 27.86], [0.02, 9.45, 27.85], [0.59, 0.83, 27.46], [4.9, 2.66, 26.91], [2.22, 1.82, 26.36], [0.6, 8.99, 25.82], [3.31, 0.37, 25.43], [0.01, 0.37, 25.42], [0.61, 2.42, 25.02], [2.23, 9.57, 24.5], [2.24, 3.41, 23.95], [0.6, 10.57, 23.38], [3.3, 1.94, 23.02], [0.01, 1.96, 23.01], [3.29, 9.35, 22.63], [2.22, 0.49, 22.07], [4.92, 10.31, 21.54], [0.61, 1.58, 20.93], [3.37, 3.47, 20.56], [2.69, 8.89, 20.69], [3.27, 0.25, 20.18], [2.29, 1.97, 19.8], [4.96, 4.09, 31.11], [0.55, 5.73, 30.51], [3.33, 7.98, 30.24], [5.33, 7.79, 30.35], [3.26, 4.45, 29.89], [2.26, 6.43, 29.37], [4.91, 5.57, 28.75], [0.61, 7.4, 28.24], [0.64, 4.09, 27.86], [2.7, 4.12, 27.85], [3.28, 6.16, 27.46], [2.22, 7.99, 26.91], [4.91, 7.15, 26.36], [3.28, 3.66, 25.82], [0.62, 5.71, 25.43], [2.7, 5.7, 25.42], [3.29, 7.75, 25.02], [4.91, 4.24, 24.5], [4.92, 8.74, 23.96], [3.29, 5.24, 23.38], [0.62, 7.28, 23.02], [2.69, 7.29, 23.01], [0.61, 4.02, 22.62], [4.9, 5.82, 22.07], [2.26, 4.98, 21.5], [3.29, 6.91, 20.92], [0.67, 8.82, 20.58], [0.03, 3.54, 20.71], [0.63, 5.61, 20.19], [4.96, 7.34, 19.84]], "largest_force_eV_per_A": 0.036}, "notes_on_the_results": {"warnings": ["The joined cell has rearranged, moving an atom of Pd in Pd₇Se₂ by 1.5 Å, and another search could end elsewhere."]}, "run_times": ["structure search with the learned potential PET-MAD and D3 (105 atoms): 497 s on 16 vCPUs (AMD EPYC).", "r²SCAN+rVV10 relaxation of a slab in our DFT code, 7 runs (45 to 105 atoms): 65 to 302 s each on 16 vCPUs (AMD EPYC).", "r²SCAN+rVV10 single point of a slab in our DFT code, 7 runs (45 to 105 atoms): 39 to 247 s each on 16 vCPUs (AMD EPYC, Intel Xeon)."]}